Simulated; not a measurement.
{"formula": "CaNi2O4", "space_group": "I4_1/amd", "property": "magnetic ground state among collinear orders", "method": {"name": "r²SCAN+U (U = 2.4 eV on Ni)", "program": "dft", "known_error": "On oxides and halides with a U in our tests, it told rightly whether a magnet has a net moment or is an antiferromagnet in 158 of 184, missed measured ordered moments by 0.3 μB on average, and gave an order to 10 of 11 that really have none. Its competing phases and elements may have used any of our builds. Put on one zero, their energies agreed within 0.13 meV per atom in nine of ten, but about one magnetic run in fifty ended in another state."}, "notes": ["The moments are spins alone, and a site's is that within a sphere whose radius is about 0.4 of its atom's shortest bond.", "In our tests on oxides, the gap in r²SCAN with a U missed measured ones by 0.5 eV on average, and was about as often too wide as too narrow.", "With a U, an order of the d orbitals can distort a crystal far more than it really does."], "caution": "Some of these results are doubtful; see the notes after them.", "structure": {"origin_choice": 2, "cell": {"a": 5.695, "c": 9.748}, "sites": [["Ca", "4a", 0, 0.75, 0.125], ["Ni", "8d", 0, 0, 0.5], ["O", "16h", 0, 0.0327, 0.2747]], "relaxed_in": "r²SCAN+U (U = 2.4 eV on Ni)", "starting_structure": "a calculated one from the Materials Project"}, "values": {"magnetic_order": "ferromagnetic", "kind_of_order_is_decided_in_this_method": true, "net_moment_μB_per_formula_unit": 2.0, "magnetisation_T": 0.29, "site_moments_μB": {"Ni": 1.01, "O": -0.03}, "list_of_orders": [{"order": "parallel spins", "energy_meV_per_magnetic_atom": 0}, {"order": "spins opposed in none of the Ni–Ni pairs at 2.85 Å and half at 3.16 Å", "energy_meV_per_magnetic_atom": 3.3}, {"order": "spins opposed in none of the Ni–Ni pairs at 2.85 Å and all at 3.16 Å", "energy_meV_per_magnetic_atom": 3.6}, {"order": "spins opposed in half of the Ni–Ni pairs at 2.85 Å and 1/4 at 3.16 Å", "energy_meV_per_magnetic_atom": 4.5}, {"order": "spins opposed in all of the Ni–Ni pairs at 2.85 Å and half at 3.16 Å", "energy_meV_per_magnetic_atom": 7.7}]}, "ground_state": {"method": "r²SCAN+U", "program": "dft", "energy_above_hull_meV_per_atom": 99}, "notes_on_the_results": {"notes": ["By their coarse meshes of k-points, the list's energies can be several meV off.", "The crystal's relaxation moved far from the starting structure.", "The crystal's relaxation began in space group Fd-3m with 14 atoms in the primitive cell, and didn't keep that symmetry.", "Another structure of this formula, one from the Materials Project in space group Pnma, lies 90 meV per atom below the crystal.", "This is the lowest state found from nine collinear starts. The list's distances and energies, per Ni, are from rougher runs with fewer k-points, on the structure relaxed from parallel spins. With the two compared states relaxed and with the full k-points, the best other state lies 3.0 meV per Ni higher. The gap depends on the magnetic order: on the k-points of the final runs in r²SCAN+U, an order with opposed spins at +3.0 meV per Ni has a gap about 0.4 eV wider than the given order's. The list leaves out further states, from +4.7 up.", "The electrons with a U may settle in several states, and this is the lowest that a search found in this cell. The orbitals with a U have less symmetry than the starting structure, and the atoms were free to follow."]}}